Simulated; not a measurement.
{"formula": "La2Ag4In5", "space_group": "Immm", "property": "optical response and colour of a metal", "method": {"name": "r²SCAN", "program": "dft", "known_error": "In our tests on 21 metals, its reflectance near 633 nm missed the measured one by 4 percentage points in the median, but by 19 to 28 in copper, TiN and AuAl₂, and in an earlier test by 38 in VN."}, "notes": ["The spectrum is that of independent particles, without local fields or spin–orbit coupling. The free electrons' damping isn't calculated, but taken as 0.1 eV. The transitions between bands are smeared by 0.1 eV, and their lifetimes, which would smooth peaks and dips, are left out.", "A reflectance is a flat surface's at normal incidence, and the colour is that of its mirror reflection in daylight. They and ε are means over polarisations. The film is free-standing and has that mean ε, and the sunlight is AM1.5G. The sphere is far smaller than the wavelength, and a value for a range is a mean over photon energy. The dip is the lowest clear local minimum from 390 to 750 nm, and its place is only rough.", "r²SCAN puts the filled d bands of Ag too high, so any transitions from them begin too low, in a true metal by some tenths of an eV. r²SCAN misplaces the f levels of La, so the transitions from or to them are unreliable.", "The lowest plasmon is taken as the first energy at which ε₁ rises through zero with an ε₂ under 2, or under 5 if that zero is sharp. The strongest peak of energy loss can lie far higher. Over 8 eV ε₁ often grazes zero, so the plasmon can be many eV wide, and another zero could have counted. Its energy hasn't been tested against measurement."], "structure": {"cell": {"a": 5.968, "b": 9.364, "c": 9.452}, "sites": [["La", "4i", 0, 0, 0.2213], ["Ag", "8l", 0, 0.3407, 0.2501], ["In", "2b", 0, 0.5, 0.5], ["In", "8n", 0.2515, 0.2981, 0]], "relaxed_in": "r²SCAN", "starting_structure": "a calculated one from the Alexandria database"}, "values": {"unscreened_plasma_energy_of_free_electrons_eV": 3.78, "least_unscreened_plasma_energy_over_polarisations_eV": 3.18, "polarisation_of_plasmon_and_onset": "along a", "lowest_plasmon_eV": 11.15, "interband_onset_eV": null, "reflectance_percent": {"450 nm": 53, "550 nm": 63, "633 nm": 64, "650 nm": 63}, "permittivity_at_633_nm": {"ε1": -8.2, "ε2": 24}, "dip_in_reflectance": {"wavelength_nm": 420, "reflectance_percent": 51}, "interband_ε2": {"0.5 eV": 68, "0.75 eV": 48, "1 eV": 34, "1.25 eV": 35, "1.5 eV": 35, "2 eV": 23, "3 eV": 13, "5 eV": 5.6}, "plasmonic_quality_−ε1/ε2_at_633_nm": 0.35, "colour_CIELAB": {"L*": 83, "a*": -2, "b*": 8, "C*": 8}, "sunlight_absorbed_by_an_opaque_piece_percent": 37, "daylight_through_a_10_nm_film_percent": 23, "width_of_hyperbolic_range_eV": 0.0, "absorption_of_a_small_sphere_in_water_um2_per_um3": {"400 to 700 nm": 17, "700 to 1350 nm": 4.3}, "mean_interband_ε2_from_800_to_2500_nm": 42}, "ground_state": {"method": "r²SCAN", "program": "dft", "energy_above_hull_meV_per_atom": 43, "magnetic_order": "none"}, "notes_on_the_results": {"notes": ["The free electrons' plasma energy is 3.78 eV (4.5 along a, 3.5 along b and 3.2 along c). The plasmon is given for light polarised along a, where the crystal conducts best. That polarisation's ε₁ first rises through zero at 1.07 eV, but with an ε₂ of 33 that is too damped to count as a plasmon. The lowest zero that is sharp, or has little loss, is the plasmon at 11.15 eV.", "For light polarised along a, the ε₂ of the transitions between bands is already over 1 at 0.3 eV, the lowest energy that is looked at, so no onset is given. A clear window, in which it stays under 1 just above the plasmon, is looked for only where the plasmon lies under 5 eV.", "At 633 nm, depending on the polarisation, it reflects 68% along a, 59% along b and 64% along c, a contrast of 9 points.", "The absorption of a small sphere of it in water has no strong, clear peak between 0.5 and 5 eV, but rises to 97 μm² per μm³ by 5 eV. The sphere's plasmon needs ε₁ near −3.5 and a small ε₂.", "From 0.89 eV to 1.47 eV, ε₁ is negative for one polarisation and positive for another. But to count as hyperbolic it has to be larger in size than ε₂ in both, and no such range is 0.05 eV wide. Within that stretch it comes nearest at 1.08 eV, where ε is 0.93 + 34i along a, −8.4 + 36i along b and 7.9 + 35i along c."]}, "run_times": {"this_property": ["r²SCAN single point with independent-particle optics (11 atoms, 256 k-points, 128-point k-mesh for the optics, 182 bands, k·p interpolation between the k-points): 2.0 min on 4 vCPUs (AMD EPYC)."]}}